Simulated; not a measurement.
{"formula": "Sc3MgAl12", "space_group": "P4/mmm", "property": "relaxed structure and formation energy", "method": {"name": "r²SCAN", "program": "dft", "known_error": "On alloys and other crystals with few anions or none in our tests, it missed measured formation enthalpies by 0.05 eV per atom and volumes by 1.5% on average. Its competing phases and elements may have used any of our builds. Put on one zero, their energies agreed within 0.13 meV per atom in nine of ten, but about one magnetic run in fifty ended in another state."}, "notes": ["A learned potential took the relaxation's first steps, and DFT finished it. No distortion of lower symmetry was looked for, except any that an order of spins or orbitals brings, so the crystal may be unstable against one.", "The hull is built from a list of measured and predicted phases of these elements, in the same method. Most of those were relaxed by a learned potential and then loosely by DFT, which in a few left the potential's cell as it was.", "In our tests the cohesive energies of 22 transition metals missed by 0.4 eV per atom on average, and a compound carries its elements' errors in proportion.", "The states at the Fermi level are averaged over about 0.1 eV.", "A label such as Sc1 counts that element's sites, in the structure's order.", "The formation energy is relative to hcp Sc (ferromagnetic in r²SCAN, unlike the real metal; the moments lower that metal by about 40 meV per Sc atom), hcp Mg and fcc Al.", "Our list of phases has no other structure of this formula, so none was compared."], "structure": {"cell": {"a": 4.086, "c": 16.395}, "sites": [["Sc", "1a", 0, 0, 0], ["Sc", "2g", 0, 0, 0.2491], ["Mg", "1b", 0, 0, 0.5], ["Al", "1c", 0.5, 0.5, 0], ["Al", "1d", 0.5, 0.5, 0.5], ["Al", "2h", 0.5, 0.5, 0.2496], ["Al", "4i", 0, 0.5, 0.1247], ["Al", "4i", 0, 0.5, 0.3754]], "relaxed_in": "r²SCAN", "before_relaxation": {"source": "a calculated one from the Alexandria database", "space_group": "P4/mmm", "cell": {"a": 4.099, "c": 16.549}, "sites": [["Sc", "1a", 0, 0, 0], ["Sc", "2g", 0, 0, 0.2483], ["Mg", "1b", 0, 0, 0.5], ["Al", "1c", 0.5, 0.5, 0], ["Al", "1d", 0.5, 0.5, 0.5], ["Al", "2h", 0.5, 0.5, 0.2491], ["Al", "4i", 0, 0.5, 0.1246], ["Al", "4i", 0, 0.5, 0.3748]]}}, "values": {"formation_energy_eV_per_atom": -0.346, "energy_above_hull_meV_per_atom": 17, "cohesive_energy_eV_per_atom": 3.9, "band_gap_eV": 0.0, "states_at_fermi_level_per_eV_per_atom": 0.33, "unenhanced_sommerfeld_coefficient_mJ_per_K2_per_mol_of_atoms": 0.78, "density_g_per_cm3": 2.93, "volume_Å3_per_atom": 17.11, "magnetic_order": "none", "dimensions_of_bonding": 3, "is_polar": false, "nearest_neighbours_Å": {"Al–Al": 2.89, "Mg–Al": 2.89, "Sc–Al": 2.89}, "neighbours": {"Sc1 and Sc2": "12 Al at 2.89 to 2.91 Å [cuboctahedron]", "Mg": "12 Al at 2.89 Å [cuboctahedron]", "Al1, Al3 and Al4": "4 Sc at 2.89 Å and 8 Al at 2.89 to 2.90 Å [cuboctahedron]", "Al2": "4 Mg at 2.89 Å and 8 Al at 2.89 Å [cuboctahedron]", "Al5": "8 Al (6 at 2.89 and 2 at 2.90 Å), 2 Mg at 2.89 Å and 2 Sc at 2.91 Å [cuboctahedron]"}, "lowest_mixture_of_other_formulas": [{"formula": "ScAl3", "space_group": "Pm-3m", "share_of_atoms": 0.75, "formation_energy_eV_per_atom": -0.481, "structure_is_from": "the Materials Project"}, {"formula": "MgAl2", "space_group": "P6_3/mmc", "share_of_atoms": 0.188, "formation_energy_eV_per_atom": -0.012, "structure_is_from": "the Materials Project"}, {"formula": "Al", "share_of_atoms": 0.062}], "energy_above_that_mixture_meV_per_atom": 17}, "notes_on_the_results": {"notes": ["The relaxed crystal is itself among the listed phases, one from Alexandria.", "No lower state came from starting with parallel or opposed spins."]}, "run_times": {"relaxation_and_ground_state": ["The learned potential PET-MAD, first guess at the structure, which DFT may not use (16 atoms): 14 s on 4 vCPUs (AMD EPYC).", "r²SCAN single point, 5 runs (16 atoms): from 10 s (144 k-points, light settings) to 16 s (144 k-points, spin-polarised, light settings) on 4 vCPUs (AMD EPYC), summing to 70 s.", "r²SCAN single point, 5 runs: from 7 s (16 atoms, 768 k-points) to 14 s (32 atoms, 72 k-points, spin-polarised, light settings) on 16 vCPUs (AMD EPYC), summing to 51 s.", "r²SCAN relaxation (16 atoms, 243 k-points, 5 steps): 8 s on 16 vCPUs (AMD EPYC).", "r²SCAN single point with band energies (16 atoms, 196 k-points, bands at 103 k-points): 7 s on 16 vCPUs (AMD EPYC).", "Together these used 23 vCPU-minutes."]}}